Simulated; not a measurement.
{"formula": "Ba2Ca3Ag2", "space_group": "C2/m", "property": "plasma frequency and Fermi velocity", "method": {"name": "r²SCAN", "program": "The DFT code and BoltzTraP2 26.3.1", "known_error": "In our tests on 28 metals, its plasma frequencies missed the measured ones by 13% in the median and were mostly too high, most of all in the magnets Fe and FeSn, at 1.7 and 2.6 times the measured."}, "notes": ["BoltzTraP2 interpolated the bands from 1667 irreducible k-points. The sums over the Fermi surface are at 300 K, without spin–orbit coupling. The plasma frequency is Drude's, unscreened. All electrons are taken to have one mean free path λ, which isn't calculated. Correlations that make electrons heavier are left out.", "These are the figures of the magnetic order that is given, and can change much with that order."], "caution": "The crystal's structure or ground state is in some doubt; see the notes after the results.", "structure": {"cell": {"a": 13.357, "b": 4.487, "c": 10.159, "beta": 116.75}, "sites": [["Ba", "4i", 0.345, 0, 0.208], ["Ca", "2a", 0, 0, 0], ["Ca", "4i", 0.1272, 0, 0.4317], ["Ag", "4i", 0.3471, 0, 0.7666]], "relaxed_in": "r²SCAN", "starting_structure": "a calculated one from the Alexandria database"}, "values": {"plasma_frequency_eV": 2.26, "rms_fermi_velocity_1e5_m_per_s": 3.18, "resistivity_times_mean_free_path_1e-16_ohm_m2": 33.1, "lowest_plasma_frequency_eV": 2.22, "highest_plasma_frequency_eV": 2.33, "resistivity_times_mean_free_path_along_best_axis_1e-16_ohm_m2": 30.6, "resistivity_times_mean_free_path_along_worst_axis_1e-16_ohm_m2": 35.6, "spin_polarisation_of_current_percent": -15}, "ground_state": {"method": "r²SCAN", "program": "dft", "energy_above_hull_meV_per_atom": 31, "magnetic_order": "ferromagnetic", "kind_of_order_is_decided_in_this_method": false}, "notes_on_the_results": {"notes": ["The plasma frequency is 2.33 eV at 12° from a and 2.22 across that direction, with a root mean square of 2.26.", "The resistivity times λ is 30.6 × 10⁻¹⁶ Ω m² at 8° from a, 33.5 at 8° from the normal to the ab plane and 35.6 along b, with a harmonic mean of 33.1.", "The mean plasma frequency is 1.47 eV for the majority spin and 1.71 eV for the minority spin, which add in squares. In these sums the two spins have 0.30 and 0.44 states per eV and atom, with root-mean-square velocities of 3.25 and 3.13 × 10⁵ m/s. With one relaxation time, the current's spin polarisation is 15%, in favour of the minority spin.", "The remaining notes are on the crystal's structure and ground state.", "The magnetic order is undecided, since a rougher run with opposed spins, which are slight within the atomic spheres, ended near or below parallel spins and wasn't followed up. DFT often gives a metal weak moments that the real one lacks, so this one's may not be real."]}, "run_times": {"this_property": ["r²SCAN single point with band energies, 8 runs (7 atoms, 400 k-points, spin-polarised): from 45 s (bands at 85 k-points) to 72 s (bands at 833 k-points) on 16 vCPUs (AMD EPYC), summing to 7.7 min.", "BoltzTraP2, band interpolation and Boltzmann transport, 4 runs (7 atoms, 11 bands): from 3 s (221 irreducible k-points) to 19 s (1,667 irreducible k-points) on 4 vCPUs (AMD EPYC), summing to 30 s.", "Together these used 2.1 vCPU-hours."]}}